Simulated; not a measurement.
{"film": "amorphous AlN", "guest": "Au", "charge": "+1", "method": "Plane-wave PAW DFT in our DFT code, at Γ, in fixed periodic cells with one added atom of the guest. Many starts were proposed by a learned potential, and r²SCAN found every structure here, with a cutoff of 330 eV, coarse grids and a held total spin. Energies are single points at those structures, with a free spin and the program's search for lower electronic states, in r²SCAN, r²SCAN+rVV10 and PBEsol at 570 eV, and in HSE06 and DD-PBE0 at 510 eV. (The cutoffs are smooth, and the program's warnings quote their upper ends, 10% higher.) Another method may prefer another site, spin or path than r²SCAN's. DD-PBE0 is PBE0 with 1/ε∞ of exact exchange, here 0.23. A full shell with a wide gap was tested for a magnetic state only in r²SCAN. There is no spin–orbit coupling, and no thermal or zero-point term. A cell's highest filled and lowest empty Kohn–Sham levels are given where they lie at the guest, shifted for its images, which can put them outside the gap.", "cells": "The film is modelled by 6 periodic cells, with no surface, which were chosen from 12 for a low energy and a wide gap. First the learned potential PET-MAD-S 1.6 quenched them from the melt at a median rate of about 100 K/ps, with springs to keep hot anions from pairing. r²SCAN, in an earlier build of our DFT code, then aged each by keeping whichever of over 100 local disturbances lowered it, and r²SCAN+rVV10 relaxed it to zero stress. This record uses 3 of them.", "check_against_measurements": "This film and charge haven't been checked. In the method's main check, which it missed, singly charged ions' barriers in SiO₂ and As₂Se₃ were about a quarter too low. Six looser comparisons were from 56% too low to 31% too high, and four disputed or doubtful measurements were missed by factors of 2 to 9.", "known_errors": "Cells' barriers scatter by a median 21% of their mean. A missed chain leaves a barrier too high, and a missed site too low. Searched twice as hard from another seed, 11 barriers under 2.8 eV moved by a mean of 7% (37% at worst). Higher ones are usually too high: 11 moved by a mean of 12% (39% at worst), mostly downwards. The RPA, at r²SCAN's structures, differed from 113 full shells' barriers by a mean of 4%, and VASP's r²SCAN from 14 barriers by 1%. In cells four times as large, 9 barriers at charge +1 moved by a mean of 1.4%, and 3 other saddles weren't found again. Real films have rarer and deeper traps, and other defects, than a few small cells do.", "film_alone": {"atoms_in_a_cell": {"Al": 54, "N": 54}, "density_g_per_cm3": 3.11, "r²SCAN_permittivity_at_Γ_as_a_median_of_three_cells": {"static": 9.71, "optical": 4.26}, "gap_at_Γ_eV": {"r²SCAN": 2.81, "r²SCAN+rVV10": 2.77, "PBEsol": 2.27, "HSE06": 3.54, "DD-PBE0": 4.12}}, "definitions": "A cell's barrier is the highest top on the lowest chain of hops found that takes the guest from its lowest site to a site at least 10 Å away, and counts from the lowest site. The search, in r²SCAN, pulled the guest from the low sites in many directions, ran elastic bands between some of them, converged the saddles that mattered, and relaxed to both sides of each. The other methods were run only at the first site and r²SCAN's one or two highest tops, so they can miss their own highest. It's that atom's own barrier, with no field and no other defect. The charge is the whole cell's, and the barrier has no correction for its images. The film's strain energy is that of its atoms as they stand, with the guest taken away, over the untouched film. Its lasting change compares the last site with the first, each emptied and relaxed. Two of the film's atoms count as bonded up to 0.33 Å over their covalent radii's sum, unless both are Si, Ge, B or P and they share two or more N, O or C neighbours. A bond is listed as broken or made only if their distance also changes by over 0.5 Å, and a metal's contacts with metals, Si or Ge aren't listed.", "this_charge's_mean_energy_over_the_stablest_at_mid-gap_eV": {"r²SCAN": 0.0, "HSE06": 0.0}, "mean_barrier_eV": {"r²SCAN": 3.55, "r²SCAN+rVV10": 3.58, "PBEsol": 3.33, "HSE06": 3.43, "DD-PBE0": 3.44}, "methods_spread_percent_of_r²SCAN's": 7, "methods_agree_on_the_cells'_order": true, "rates": {"about": "log₁₀ of the rate a second of such a move, from each method's mean barrier, with an assumed prefactor of 10¹³ a second, no field, and the film and the charge unchanged. An error of 0.2 eV is 1.5 powers of ten at 400 °C.", "100 °C": {"r²SCAN": -34.9, "r²SCAN+rVV10": -35.4, "PBEsol": -32.0, "HSE06": -33.3, "DD-PBE0": -33.5, "r²SCAN's_slowest_and_fastest_cells": [-43.2, -29.7]}, "400 °C": {"r²SCAN": -13.6, "r²SCAN+rVV10": -13.8, "PBEsol": -11.9, "HSE06": -12.7, "DD-PBE0": -12.8, "r²SCAN's_slowest_and_fastest_cells": [-18.1, -10.7]}}, "by_cell": {"cell 1": {"search": "11 paths that a learned potential proposed, 314 pulls and 17 bands met 110 sites and 43 converged saddles, in 8,958 force calls, of which the last 4,762 gained little or nothing.", "barrier_eV": {"r²SCAN": 3.34, "r²SCAN+rVV10": 3.34, "PBEsol": 3.17, "HSE06": 3.36, "DD-PBE0": 3.35}, "r²SCAN": {"lowest_site": {"film's_bonds_changed": {"made": {"Al–N": 1}}, "neighbours_Å": "N 1.96, N 2.03", "guest's_Bader_charge_e": -0.04, "cell's_moment_μB": 0, "film's_strain_energy_eV": 1.69, "atoms_within_3.6_Å_of_the_guest_xyz": "N 1.34 1.33 0.55; N -1.36 -1.30 -0.77; Al -1.15 -0.19 -2.21; Al -2.54 -0.60 0.76; Al 0.06 2.61 0.92; Al 2.16 0.21 1.81; Al -0.14 -2.79 -0.46; Al 2.16 1.73 -1.00; N -1.87 -0.40 2.53; Al -0.30 -1.41 2.87; N 1.52 -2.48 -1.39; N -0.95 3.07 -0.58; N -0.34 -2.90 1.55; N -3.14 1.05 0.26; Al -2.42 2.11 -1.08; N 0.19 -0.28 -3.39; N 2.59 0.35 -2.20; Al 1.75 -1.21 -2.72; N 1.11 -0.21 3.29; N -0.32 2.29 2.62"}, "highest_top": {"distance_from_the_lowest_site_Å": 5.6, "film's_bonds_changed_since_then": {"broken": {"Al–N": 3}, "made": {"Al–N": 1}}, "neighbours_Å": "N 2.17, N 2.31, Al 2.45, N 2.50, Al 2.51, Al 2.55, Al 2.59, Al 2.60, Al 2.91", "guest's_Bader_charge_e": -0.34, "cell's_moment_μB": 0, "lowest_empty_level": {"over_the_film's_valence_edge_eV": 2.13, "share_on_the_guest": 0.16}, "film's_strain_energy_eV": 3.02, "atoms_within_3.6_Å_of_the_guest_xyz": "N 2.07 0.18 -0.61; N -1.62 -1.62 0.21; Al 1.05 0.03 -2.21; N -0.99 2.14 0.85; Al -0.13 -1.85 1.70; Al -2.27 0.80 0.83; Al 0.39 1.58 2.02; Al -0.21 -2.41 -0.94; N 0.14 -0.14 2.73; N -0.53 1.20 -2.43; N 1.00 -2.65 0.47; Al -0.58 2.64 -1.07; Al 2.50 -1.66 -0.06; N 0.29 -1.67 -2.52; Al -2.56 0.56 -2.24"}, "hops": [{"top_eV": 3.07, "neighbours_at_the_top_Å": "N 2.05, N 2.28, Al 2.48, N 2.52, Al 2.55, Al 2.60, Al 2.96", "next_site_eV": 1.89, "neighbours_there_Å": "N 2.03, N 2.18, Al 2.46, Al 2.57, Al 2.58, Al 2.60, N 2.65", "guest_moves_Å": 6.7, "film's_largest_move_Å": 0.8, "lesser_sites_passed": 7}, {"top_eV": 3.34, "neighbours_at_the_top_Å": "N 2.17, N 2.31, Al 2.45, N 2.50, Al 2.51, Al 2.55, Al 2.59, Al 2.60, Al 2.91", "next_site_eV": 1.44, "neighbours_there_Å": "N 2.07, N 2.08, Al 2.34, Al 2.47, Al 2.51, Al 2.51, N 2.60", "guest_moves_Å": 6.0, "film's_largest_move_Å": 1.5, "lesser_sites_passed": 10}, {"top_eV": 2.54, "neighbours_at_the_top_Å": "N 2.12, N 2.33, N 2.36, Al 2.42, N 2.47, Al 2.48, Al 2.55", "next_site_eV": 0.37, "neighbours_there_Å": "N 2.03, N 2.09, Al 2.43, N 2.66, Al 2.79", "guest_moves_Å": 4.7, "film's_largest_move_Å": 1.5, "lesser_sites_passed": 4}, {"top_eV": 2.41, "neighbours_at_the_top_Å": "N 2.09, N 2.25, Al 2.42, Al 2.48, N 2.50, Al 2.67, Al 2.76", "next_site_eV": 1.57, "neighbours_there_Å": "N 2.05, N 2.06, Al 2.46, Al 2.61, Al 3.15", "guest_moves_Å": 4.2, "film's_largest_move_Å": 1.3, "lesser_sites_passed": 3}, {"top_eV": 2.77, "neighbours_at_the_top_Å": "N 1.93, N 2.29, Al 2.43, N 2.43, Al 2.45, Al 2.65", "next_site_eV": 0.11, "neighbours_there_Å": "N 2.04, N 2.07, Al 2.58", "guest_moves_Å": 4.8, "film's_largest_move_Å": 1.5, "lesser_sites_passed": 4}, {"top_eV": 2.35, "neighbours_at_the_top_Å": "N 2.17, N 2.18, Al 2.44, Al 2.48, N 2.56, Al 2.58", "next_site_eV": 2.28, "neighbours_there_Å": "N 2.06, N 2.10, N 2.43, Al 2.49, Al 2.50, Al 2.54, Al 2.57", "guest_moves_Å": 6.3, "film's_largest_move_Å": 1.6, "lesser_sites_passed": 10}], "film's_bonds_changed_at_the_end": {"broken": {"Al–N": 4}, "made": {"Al–N": 2}}, "lasting_change_in_the_film_eV": 0.52}}, "cell 2": {"search": "15 paths that a learned potential proposed, 390 pulls and 21 bands met 135 sites and 61 converged saddles, in 13,207 force calls, of which the last 4,852 gained little or nothing.", "barrier_eV": {"r²SCAN": 3.16, "r²SCAN+rVV10": 3.18, "PBEsol": 2.94, "HSE06": 2.94, "DD-PBE0": 2.94}, "r²SCAN": {"lowest_site": {"film's_bonds_changed": {"broken": {"Al–N": 3}, "made": {"Al–N": 2}}, "neighbours_Å": "N 2.05, N 2.07, Al 2.50, Al 2.56, Al 2.81", "guest's_Bader_charge_e": -0.21, "cell's_moment_μB": 0, "film's_strain_energy_eV": 2.12, "atoms_within_3.6_Å_of_the_guest_xyz": "N -0.81 -0.57 1.80; N -0.02 0.99 -1.81; Al 2.31 0.97 -0.12; Al -1.86 1.25 -1.25; N 2.56 -0.75 0.40; N -0.65 2.48 0.99; Al 1.79 -2.03 -0.75; Al -0.83 1.28 2.39; Al -2.52 -1.01 0.99; Al 0.22 -0.46 -2.95; N -3.05 0.59 0.15; Al -0.13 -2.06 2.61; N 1.95 -1.27 -2.46; Al 0.88 3.33 0.59; N -2.48 -2.50 -0.26; Al 1.17 2.38 -2.37; N 2.51 2.30 1.12"}, "highest_top": {"distance_from_the_lowest_site_Å": 6.8, "film's_bonds_changed_since_then": {"broken": {"Al–N": 7}, "made": {"Al–N": 9}}, "neighbours_Å": "N 2.16, N 2.44, N 2.52, N 2.55, Al 2.58, Al 2.71, Al 2.73, Al 2.76", "guest's_Bader_charge_e": -0.01, "cell's_moment_μB": 0, "highest_filled_level": {"over_the_film's_valence_edge_eV": -0.38, "share_on_the_guest": 0.22}, "film's_strain_energy_eV": 3.36, "atoms_within_3.6_Å_of_the_guest_xyz": "N -0.18 -1.88 -1.05; N 1.31 0.58 1.98; N -2.33 0.27 0.90; N 0.22 2.54 0.04; Al -1.98 -1.54 0.58; Al 0.16 2.03 1.79; Al -0.54 2.16 -1.58; Al 2.64 0.22 0.75; Al 1.61 -1.73 -1.62; N 2.73 -0.37 -1.00; N -2.22 1.27 -1.69; N -1.03 -2.70 1.62; Al 0.20 -3.31 0.14; Al -3.26 0.07 -0.77; Al 2.32 0.74 -2.42; N 0.79 1.70 -2.88; Al -1.40 -2.13 -2.40"}, "hops": [{"top_eV": 2.82, "neighbours_at_the_top_Å": "N 2.02, N 2.12, N 2.32, Al 2.43, Al 2.49, Al 2.51", "next_site_eV": 1.61, "neighbours_there_Å": "N 2.00, N 2.01, Al 2.41, Al 2.42, N 2.62", "guest_moves_Å": 1.2, "film's_largest_move_Å": 1.4}, {"top_eV": 2.87, "neighbours_at_the_top_Å": "N 2.17, N 2.19, Al 2.30, N 2.42, N 2.48, Al 2.52, Al 2.76, Al 2.99", "next_site_eV": 1.44, "neighbours_there_Å": "N 2.08, N 2.14, Al 2.54, N 2.56, Al 2.59, Al 2.62, Al 3.15", "guest_moves_Å": 2.9, "film's_largest_move_Å": 1.5, "lesser_sites_passed": 2}, {"top_eV": 2.59, "neighbours_at_the_top_Å": "N 2.27, N 2.27, N 2.35, Al 2.39, Al 2.53, Al 2.54, Al 2.72, Al 2.95", "next_site_eV": 1.64, "neighbours_there_Å": "N 2.02, N 2.06, Al 2.49", "guest_moves_Å": 2.2, "film's_largest_move_Å": 1.3}, {"top_eV": 3.16, "neighbours_at_the_top_Å": "N 2.16, N 2.44, N 2.52, N 2.55, Al 2.58, Al 2.71, Al 2.73, Al 2.76", "next_site_eV": 1.88, "neighbours_there_Å": "N 2.07, Al 2.43, Al 2.45, N 2.47, N 2.64, Al 2.93, Al 3.00", "guest_moves_Å": 3.0, "film's_largest_move_Å": 1.6, "lesser_sites_passed": 1}, {"top_eV": 2.9, "neighbours_at_the_top_Å": "N 2.10, N 2.23, Al 2.40, Al 2.43, Al 2.45, N 2.56, N 2.64, N 2.65, Al 2.71", "next_site_eV": 1.39, "neighbours_there_Å": "N 2.21, N 2.39, Al 2.53, Al 2.54, Al 2.54", "guest_moves_Å": 3.9, "film's_largest_move_Å": 0.6}, {"top_eV": 1.58, "top_is": "a site with next to no barrier beside it", "neighbours_at_the_top_Å": "N 2.43, N 2.52, Al 2.63, N 2.67, Al 2.70, Al 2.76, Al 2.84", "next_site_eV": 1.58, "neighbours_there_Å": "N 2.43, N 2.52, Al 2.63, N 2.67, Al 2.70, Al 2.76, Al 2.84", "guest_moves_Å": 1.0, "film's_largest_move_Å": 0.1}], "film's_bonds_changed_at_the_end": {"broken": {"Al–N": 5}, "made": {"Al–N": 7}}, "lasting_change_in_the_film_eV": -0.09}}, "cell 3": {"search": "5 paths that a learned potential proposed, 299 pulls and 16 bands met 94 sites and 29 converged saddles, in 8,603 force calls, of which the last 4,773 gained little or nothing.", "barrier_eV": {"r²SCAN": 4.16, "r²SCAN+rVV10": 4.21, "PBEsol": 3.88, "HSE06": 4.0, "DD-PBE0": 4.03}, "r²SCAN": {"lowest_site": {"film's_bonds_changed": {"broken": {"Al–N": 1}}, "neighbours_Å": "N 2.08, N 2.09, Al 2.57, Al 3.08, Al 3.13", "guest's_Bader_charge_e": -0.06, "cell's_moment_μB": 0, "film's_strain_energy_eV": 1.22, "atoms_within_3.6_Å_of_the_guest_xyz": "N -1.98 -0.65 -0.09; N 2.02 0.42 -0.31; Al -0.39 -0.31 -2.52; Al -1.59 -1.79 1.31; Al 2.35 -1.29 -0.92; Al 1.58 1.75 -1.59; N -0.92 -0.76 2.67; N 1.01 -1.51 -2.47; Al -0.40 2.95 0.81; N 0.09 1.45 -2.76; N -1.92 2.44 -0.28; Al 0.67 -1.70 2.54; Al -2.98 0.96 0.14; Al 3.01 0.58 1.26; N -0.03 -2.99 1.44; N 1.09 3.16 -0.42; N 2.15 -0.51 2.56; Al -2.64 -1.67 -1.44; Al -1.57 0.91 3.03; N -0.30 2.38 2.62; Al -1.28 2.59 -2.06; Al 1.28 1.46 3.03"}, "highest_top": {"distance_from_the_lowest_site_Å": 2.8, "film's_bonds_changed_since_then": {"broken": {"Al–N": 4}, "made": {"Al–N": 5}}, "neighbours_Å": "N 2.01, N 2.18, Al 2.43, N 2.48, Al 2.53, N 2.64, Al 2.78", "guest's_Bader_charge_e": -0.15, "cell's_moment_μB": 0, "highest_filled_level": {"over_the_film's_valence_edge_eV": -0.31, "share_on_the_guest": 0.21}, "film's_strain_energy_eV": 4.08, "atoms_within_3.6_Å_of_the_guest_xyz": "N 0.64 1.61 1.02; N 1.11 -1.66 -0.86; Al -1.24 1.97 -0.68; N 0.05 1.61 -1.89; Al -0.49 -2.48 -0.10; N -1.73 -1.52 -1.30; Al -0.02 -1.46 -2.34; Al 2.62 -0.74 0.59; Al 0.74 0.72 2.62; Al 2.20 2.22 0.36; N 0.11 -2.79 1.59; N 2.10 -0.63 2.37; Al -3.23 -0.34 -0.97; N -2.77 1.37 -1.54"}, "hops": [{"top_eV": 3.38, "neighbours_at_the_top_Å": "N 2.36, N 2.58, Al 2.63, Al 2.63, Al 3.03, Al 3.10", "next_site_eV": 3.0, "neighbours_there_Å": "N 2.15, N 2.24, Al 2.44, Al 2.65, N 2.66, Al 2.80", "guest_moves_Å": 1.8, "film's_largest_move_Å": 1.6, "lesser_sites_passed": 1}, {"top_eV": 4.16, "neighbours_at_the_top_Å": "N 2.01, N 2.18, Al 2.43, N 2.48, Al 2.53, N 2.64, Al 2.78", "next_site_eV": 3.14, "neighbours_there_Å": "N 2.00, N 2.05, N 2.37, Al 2.40", "guest_moves_Å": 2.1, "film's_largest_move_Å": 1.2}, {"top_eV": 3.94, "neighbours_at_the_top_Å": "N 2.05, N 2.13, N 2.38, Al 2.56, Al 2.61, Al 2.98", "next_site_eV": 2.34, "neighbours_there_Å": "N 2.02, N 2.04, Al 2.50, Al 2.54, Al 2.88", "guest_moves_Å": 0.9, "film's_largest_move_Å": 1.5, "lesser_sites_passed": 1}, {"top_eV": 3.49, "neighbours_at_the_top_Å": "N 2.13, N 2.30, N 2.37, Al 2.47, Al 2.58, Al 2.78, Al 2.78, Al 3.13", "next_site_eV": 2.85, "neighbours_there_Å": "N 2.03, N 2.08, Al 2.38, Al 2.40", "guest_moves_Å": 3.1, "film's_largest_move_Å": 1.4, "lesser_sites_passed": 3}, {"top_eV": 3.76, "neighbours_at_the_top_Å": "N 2.03, N 2.04, Al 2.26, Al 2.46, N 2.65, N 2.66", "next_site_eV": 1.73, "neighbours_there_Å": "N 2.09, N 2.13, Al 2.43, Al 2.90", "guest_moves_Å": 1.1, "film's_largest_move_Å": 2.8, "lesser_sites_passed": 2}, {"top_eV": 3.98, "neighbours_at_the_top_Å": "N 2.16, N 2.23, Al 2.33, N 2.42, Al 2.48, Al 2.53, Al 2.71, Al 2.79", "next_site_eV": 3.58, "neighbours_there_Å": "N 2.04, N 2.13, Al 2.27, Al 2.42, N 2.49, Al 2.82", "guest_moves_Å": 3.2, "film's_largest_move_Å": 2.1, "lesser_sites_passed": 4}], "film's_bonds_changed_at_the_end": {"broken": {"Al–N": 1}, "made": {"Al–N": 1}}, "lasting_change_in_the_film_eV": 0.0}}}, "doubts": ["Some of these results are doubtful; see the notes after them."], "notes_on_the_results": {"doubts": ["In cell 3 the guest leaves the film damaged, so a lower way probably exists, which may be a collective one."]}, "run_times": ["further relaxations at one charge, in r²SCAN at the searches' cutoff, in our DFT code, 3 runs (109 atoms): 46 to 47 s each on one H100.", "a stretch of the search for hops, in r²SCAN at the searches' cutoff, in our DFT code, 6 runs (109 atoms): 256 to 688 s each on one H100.", "searches for saddles and their ends with a learned potential, and not DFT, 6 runs (109 atoms): 198 to 404 s each on one shared H100.", "saddles from proposed paths, in r²SCAN at the searches' cutoff, in our DFT code, 3 runs (109 atoms): 95 to 180 s each on one H100.", "bands that could complete a lower chain, in r²SCAN at the searches' cutoff, in our DFT code, 3 runs (109 atoms): 32 to 35 s each on one H100.", "single points in r²SCAN, with the search for lower states, in our DFT code, 12 runs (108 to 109 atoms): 36 to 397 s each on 8 vCPUs (AMD EPYC 9755).", "single points in r²SCAN, then r²SCAN+rVV10, then PBEsol, with the search for lower states, in our DFT code, 7 runs (109 atoms): 79 to 103 s each on 8 vCPUs (AMD EPYC 9755).", "single points in HSE06, then DD-PBE0, with the search for lower states, in our DFT code, 7 runs (109 atoms): 13 to 19 s each on one H100.", "relaxations of the film with the guest taken out, in r²SCAN at the searches' cutoff, in our DFT code, 3 runs (108 atoms): 117 to 177 s each on 4 vCPUs (AMD EPYC 9755)."]}